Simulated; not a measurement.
{"formula": "CuPN2", "space_group": "I-42d", "property": "point defect", "of": {"defect": "Cd on Cu's site"}, "method": {"name": "HSE06 supercell at one k-point, with the atoms held where r²SCAN left them after a search in PBEsol, and corrected for its size", "program": "VASP 6.6.1, with our DFT code for the band gap and the permittivities, and pydefect 0.10.1 for the correction", "known_error": "Twenty donors' levels were 0.13 eV from measured ones on average, but the eight deeper than 0.1 eV were 0.3 off and the worst 1.2."}, "notes": ["Charges from +1 to −1 were calculated, in a supercell of 96 atoms whose images lie 9.9 Å apart. There, at one mean-value k-point, away from Γ, VASP relaxed seven defect structures with PBEsol, and then, with r²SCAN, the best at each charge that the defect held. A relaxation stops, often at its first step in the second functional, once it is predicted to gain under 4 meV more in the first or 8 meV in the second, and that gain is counted. One that runs out of steps may have up to 50 meV left. The size correction (after Kumagai and Oba) uses a static permittivity of 10.3 to 10.4 by axis.", "Only the nearest neighbours are listed, so longer bonds may be left out.", "The remaining notes are on the crystal's structure and ground state.", "The gap in r²SCAN is typically 20 to 30% too narrow, by our tests."], "caution": "Some of these results are doubtful; see the notes after them.", "structure": {"cell": {"a": 4.461, "c": 7.692}, "sites": [["Cu", "4a", 0, 0, 0], ["P", "4b", 0, 0, 0.5], ["N", "8d", 0.3341, 0.25, 0.125]], "relaxed_in": "r²SCAN", "starting_structure": "a calculated one from the Materials Project"}, "values": {"host_band_gap_eV": 3.29, "stable_charges": [1, 0], "further_charges_may_be_stable": true, "transition_levels": [{"charges": "+1/0", "above_valence_band_eV": 3.23, "below_conduction_band_eV": 0.05, "kind": "shallow donor"}]}, "ground_state": {"method": "r²SCAN", "program": "our DFT code", "energy_above_hull_meV_per_atom": 16, "magnetic_order": "none"}, "notes_on_the_results": {"notes": ["VASP then ran HSE06 on two of the defect's structures and on the perfect cell, with the atoms held. Those are the states that were stable in r²SCAN or might become so, and the hybrid hasn't tested any other charge. The valence-band top is the perfect cell's highest level, moved by r²SCAN's step from its k-point to the true top, and the gap of 3.3 eV is HSE06's by our DFT code.", "As the Fermi level rises through the gap, the defect's charge goes from +1 to 0. (+1/0) is shallow: no deeper state of its electron was found, and a hydrogen-like model with a calculated band mass of 0.41 free-electron masses binds it by roughly 0.052 eV. No negative state was found to be stable in the gap (but no starting structure put a second electron into the first one's distortion).", "Counting from the valence-band top, the study from r²SCAN's energies, in the same gap, has (+1/0) at 3.17 eV. That study's energy at a charge of 0 isn't plain r²SCAN's, whose self-interaction tends to spread a carrier. The trapped electron's energy is taken from its orbital, as calculated in the same structure without that carrier. Not all of that study's levels are settled.", "At a charge of +1, it has 4 N at 2.19 Å, where Cu had 4 N at 2.09 Å.", "At a charge of −1 the extra electrons spread widely from each of the search's usual starting structures that settled in PBEsol, whose conduction band lies too low. So two distorted starting structures were relaxed again at a k-point where that band lies 0.70 eV higher. The lowest structure that kept those electrons localised was relaxed in r²SCAN at the usual k-point, and kept them there too.", "A shallow level's depth isn't the hybrid's own, since the model takes its mass and permittivity from the study in r²SCAN. HSE06 often makes so wide a gap too narrow, by a few tenths of an eV or, in the widest, by over 2 eV, so levels may lie further from one edge or both than is given, and one just inside the true gap may be missed."]}, "run_times": {"this_property": ["Our DFT code, r²SCAN single point (8 atoms, 5×5×5 k-mesh): 5 s on 4 vCPUs (AMD EPYC).", "Our DFT code, HSE06 single point with band energies (8 atoms, 5×5×5 k-mesh, bands at 2 k-points): 12 s on 16 vCPUs (AMD EPYC).", "Our DFT code, r²SCAN single point with band energies (8 atoms, 245 k-points, bands at 4 k-points): 7 s on 4 vCPUs (AMD EPYC).", "Our DFT code, r²SCAN DFPT Γ-point phonons, permittivity and Born charges with their ground state (8 atoms, 200 k-points, further k-points of its own for the field's response): 14 s on 16 vCPUs (AMD EPYC).", "pydefect, finite-size charge corrections, 11 runs: 2 to 5 s each on 4 vCPUs (AMD EPYC), summing to 34 s.", "Its runs, timed or not, include those on the perfect crystal, and the semilocal search for the defect's structures."]}}